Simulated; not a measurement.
{"formula": "CsAu3Si", "space_group": "C2/m", "property": "electric field gradients and quadrupole couplings", "method": {"name": "r²SCAN", "program": "dft", "known_error": "These runs use's own PAW data, which differ from the ground state's."}, "notes": ["The gradients are for atoms at rest. Vzz is the tensor's principal value of largest size. A coupling is the size of eQVzz/h, for the isotope's tabulated quadrupole moment Q (Stone, IAEA, INDC(NDS)-0833, 2021). A site's number counts its element's sites in the structure's order.", "Spin–orbit coupling is left out, which can move the gradients at and beside Au. In our tests it moved some heavy elements' by next to nothing, and Bi's in Bi₂Se₃ by over half."], "caution": "Some of these results are doubtful; see the notes after them.", "structure": {"cell": {"a": 11.372, "b": 7.405, "c": 7.539, "beta": 122.66}, "sites": [["Cs", "4i", 0.3278, 0, 0.4958], ["Au", "2a", 0, 0, 0], ["Au", "2c", 0, 0, 0.5], ["Au", "8j", 0.1279, 0.3145, 0.0032], ["Si", "4i", 0.1611, 0, 0.8757]], "relaxed_in": "r²SCAN", "starting_structure": "a calculated one from the Open Quantum Materials Database"}, "values": {"sites": {"Cs": {"Vzz_1e21_V_per_m2": -11.8, "asymmetry": 0.12, "isotope": "133Cs", "quadrupole_coupling_size_MHz": 0.976, "highest_NQR_line_MHz": 0.209}, "Au1": {"Vzz_1e21_V_per_m2": 55.0, "asymmetry": 0.02, "Vzz_axis": "at 82° to its shortest bond (to Si)", "isotope": "197Au", "quadrupole_coupling_size_MHz": 728, "highest_NQR_line_MHz": 364}, "Au2": {"Vzz_1e21_V_per_m2": -67.2, "asymmetry": 0.01, "Vzz_axis": "towards a neighbouring Si", "isotope": "197Au", "quadrupole_coupling_size_MHz": 889, "highest_NQR_line_MHz": 445}, "Au3": {"Vzz_1e21_V_per_m2": 45.0, "asymmetry": 0.57, "Vzz_axis": "at 75° to its shortest bond (to Si)", "isotope": "197Au", "quadrupole_coupling_size_MHz": 595, "highest_NQR_line_MHz": 313}, "Si": {"Vzz_1e21_V_per_m2": 3.02, "asymmetry": 0.48}}}, "ground_state": {"method": "r²SCAN", "program": "dft", "energy_above_hull_meV_per_atom": 2, "magnetic_order": "none"}, "notes_on_the_results": {"notes": ["By Löwdin's projections in the DFT code, Au1's d orbitals hold 9.64 electrons, and dxy + dx²−y² − (dxz + dyz)/2 − dz² is −0.13, with z along the axis of Vzz; Au2's d orbitals hold 9.68 electrons, and dxy + dx²−y² − (dxz + dyz)/2 − dz² is +0.18, with z along the axis of Vzz; Au3's d orbitals hold 9.66 electrons, and dxy + dx²−y² − (dxz + dyz)/2 − dz² is −0.10, with z along the axis of Vzz. These counts move charge from anions to cations, so they compare only between sites with like neighbours, and to about 0.03 electron. A positive imbalance makes Vzz more positive, but uneven p orbitals, which aren't counted, often outweigh it.", "The gradient at Au1, Au2 and Au3 is less sure than the known error says. Those of linear gold(I) were 11 to 38% too small, and those of square-planar gold(III) up to 1.9 mm/s off, most of all where the measured one is near zero.", "At Cs and Si, a coarser mesh of k-points may change the gradient by up to a quarter, or by 0.04 × 10²¹ V/m² where it is small."]}, "run_times": {"this_property": ["r²SCAN single point with electric field gradients (10 atoms, 1,452 k-points): 38 s on 16 vCPUs (Intel Xeon).", "r²SCAN single point with electric field gradients on a coarser k-mesh as a check (10 atoms, 720 k-points): 2.5 min on 4 vCPUs (Intel Xeon).", "r²SCAN single point (10 atoms, 336 k-points): 20 s on 16 vCPUs (Intel Xeon).", "Together these used 25 vCPU-minutes."]}}